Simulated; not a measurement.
{"formula": "C15H12CdN4O4", "space_group": "P-1", "property": "Bader charges", "method": {"name": "r²SCAN+rVV10, with Bader's analysis of the density", "program": "our DFT code", "known_error": "In our tests on over 100 crystals, our DFT code's and VASP's mean charges of an element differed by 0.01 e in the median, and by about 0.3 e at most, in perchlorates, where our DFT code's match a calculation with all the electrons."}, "notes": ["Sites are numbered by element in the order of the structure's list, and are given only where an element's atoms differ by 0.05 e or more.", "A Bader charge is not an oxidation state: in a salt it's usually smaller, and in an alloy it also counts how the atoms share the space.", "Our own script averages the atoms' charges, and gives any maximum of the density on a bond between two like atoms of a non-metal or metalloid to those atoms.", "The remaining notes are on the crystal's structure and ground state.", "The gap in r²SCAN+rVV10 is typically 20 to 30% too narrow, by our tests."], "caution": "The crystal's structure or ground state is in some doubt; see the notes after the results.", "values": {"mean_charges_e": {"Cd": 1.36, "C": 0.5, "O": -1.26, "N": -1.32, "H": 0.12}, "charges_of_unlike_sites_e": {"C1": 0.73, "C2": 0.32, "C3": 1.69, "C4": 1.06, "C5": 1.09, "C6": 0.43, "C7": -0.05, "C8": 0.33, "C9": -0.05, "C10": 0.45, "C11": -0.03, "C12": 1.73, "C13": -0.04, "C14": -0.03, "C15": -0.05, "N1": -1.34, "N2": -1.34, "N3": -1.31, "N4": -1.28, "H1": 0.13, "H2": 0.08, "H3": 0.16, "H4": 0.15, "H5": 0.19, "H6": 0.11, "H7": 0.09, "H8": 0.05, "H9": 0.07, "H10": 0.13, "H11": 0.11, "H12": 0.12}, "mean_basin_volumes_Å3": {"Cd": 15.3, "C": 9.8, "O": 16.1, "N": 12.5, "H": 5.7}}, "structure": {"cell": {"a": 7.756, "b": 9.366, "c": 10.829, "alpha": 101.54, "beta": 104.4, "gamma": 104.11}, "sites": [["Cd", "2i", 0.2189, 0.3363, 0.3532], ["C", "2i", 0.0704, 0.4279, 0.8331], ["C", "2i", 0.1354, 0.1947, 0.7135], ["C", "2i", 0.1306, 0.8439, 0.8114], ["C", "2i", 0.1426, 0.347, 0.0404], ["C", "2i", 0.1619, 0.3925, 0.6297], ["C", "2i", 0.1783, 0.1613, 0.5984], ["C", "2i", 0.3218, 0.9257, 0.9087], ["C", "2i", 0.3365, 0.5657, 0.0462], ["C", "2i", 0.348, 0.0454, 0.0186], ["C", "2i", 0.3843, 0.5357, 0.1664], ["C", "2i", 0.3639, 0.891, 0.3917], ["C", "2i", 0.3815, 0.6827, 0.5045], ["C", "2i", 0.4219, 0.0417, 0.3878], ["C", "2i", 0.4407, 0.8474, 0.5035], ["C", "2i", 0.4747, 0.8801, 0.8907], ["O", "2i", -0.0014, 0.8999, 0.8149], ["O", "2i", 0.1074, 0.7174, 0.7305], ["O", "2i", 0.2409, 0.5918, 0.4112], ["O", "2i", 0.4751, 0.6433, 0.5976], ["N", "2i", 0.1271, 0.3426, 0.7322], ["N", "2i", 0.1819, 0.4443, 0.9668], ["N", "2i", 0.1945, 0.2857, 0.547], ["N", "2i", 0.2625, 0.399, 0.1614], ["H", "2i", 0.0268, 0.2419, 0.0024], ["H", "2i", 0.0754, 0.6281, 0.1777], ["H", "2i", 0.0833, 0.5407, 0.8172], ["H", "2i", 0.1072, 0.1265, 0.7799], ["H", "2i", 0.1625, 0.5051, 0.6206], ["H", "2i", 0.1977, 0.057, 0.5496], ["H", "2i", 0.228, 0.0776, 0.0335], ["H", "2i", 0.259, 0.8046, 0.3073], ["H", "2i", 0.3602, 0.0736, 0.3004], ["H", "2i", 0.3957, 0.6592, 0.0099], ["H", "2i", 0.4534, 0.787, 0.8051], ["H", "2i", 0.4952, 0.6039, 0.2563]], "relaxed_in": "r²SCAN+rVV10", "starting_structure": "a measured one from the Crystallography Open Database"}, "ground_state": {"method": "r²SCAN+rVV10", "program": "our DFT code", "energy_above_hull_meV_per_atom": 195, "magnetic_order": "none"}, "notes_on_the_results": {"notes": ["The basins leave out 3% of the cell, where the density is under 0.001 electrons per bohr³.", "The remaining notes are on the crystal's structure and ground state.", "Its volume ends 6% smaller than in the measured structure from which it began."]}, "run_times": {"this_property": ["Our DFT code, r²SCAN+rVV10 single point with Bader charges (72 atoms, 60 k-points): 50 s on 16 vCPUs (AMD EPYC)."]}}